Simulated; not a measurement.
{"formula": "SrGa4Se7", "space_group": "Pmn2_1", "property": "Bader charges", "method": {"name": "r²SCAN+rVV10, with Bader's analysis of the density", "program": "our DFT code", "known_error": "In our tests on over 100 crystals, our DFT code's and VASP's mean charges of an element differed by 0.01 e in the median, and by about 0.3 e at most, in perchlorates, where our DFT code's match a calculation with all the electrons."}, "notes": ["Sites are numbered by element in the order of the structure's list, and are given only where an element's atoms differ by 0.05 e or more.", "A Bader charge is not an oxidation state: in a salt it's usually smaller, and in an alloy it also counts how the atoms share the space.", "Our own script averages the atoms' charges, and gives any maximum of the density on a bond between two like atoms of a non-metal or metalloid to those atoms.", "The remaining notes are on the crystal's structure and ground state.", "The gap in r²SCAN+rVV10 is typically 20 to 30% too narrow, by our tests."], "values": {"mean_charges_e": {"Sr": 1.6, "Ga": 1.07, "Se": -0.84}, "charges_of_unlike_sites_e": {"Se1": -0.86, "Se2": -0.86, "Se3": -0.84, "Se4": -0.81}, "mean_basin_volumes_Å3": {"Sr": 23.3, "Ga": 14.1, "Se": 33.2}}, "structure": {"cell": {"a": 15.416, "b": 6.497, "c": 6.24}, "sites": [["Sr", "2a", 0, 0.1157, 0], ["Ga", "4b", 0.1211, 0.6608, 0.3009], ["Ga", "4b", 0.2507, 0.8232, 0.8141], ["Se", "2a", 0, 0.8528, 0.4351], ["Se", "4b", 0.1129, 0.6973, 0.9189], ["Se", "4b", 0.1122, 0.3107, 0.4128], ["Se", "4b", 0.2421, 0.1853, 0.9201]], "relaxed_in": "r²SCAN+rVV10", "starting_structure": "a calculated one from the Alexandria database"}, "ground_state": {"method": "r²SCAN+rVV10", "program": "our DFT code", "energy_above_hull_meV_per_atom": 43, "magnetic_order": "none"}, "run_times": {"this_property": ["Our DFT code, r²SCAN+rVV10 single point with Bader charges (24 atoms, 60 k-points): 39 s on 16 vCPUs (AMD EPYC)."]}}